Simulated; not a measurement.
{"formula": "ScRuSn", "space_group": "Cmcm", "property": "Mössbauer parameters", "of": {"nucleus": "119Sn"}, "method": {"name": "r²SCAN", "program": "dft", "known_error": "In our tests its isomer shifts missed 27 measured ones by 0.12 mm/s on average, and its splittings were typically a quarter off, and too large for tin(II)."}, "notes": ["The parameters are for atoms at rest. Velocities are for the γ ray of 23.87 keV. The splitting has the sign of eQVzz, for the excited level's tabulated quadrupole moment Q of −132 mb (Stone, IAEA, INDC(NDS)-0833, 2021).", "The isomer shift is against CaSnO₃ or SnO₂, from the density at the nucleus by a straight line that is fitted to the measured shifts of 27 sites. How well it ranks similar crystals hasn't been tested.", "Spin–orbit coupling is left out, which can move the gradients at and beside Sn. In our tests it moved some heavy elements' by next to nothing, and Bi's in Bi₂Se₃ by over half."], "caution": "The crystal's structure or ground state is in some doubt; see the notes after the results.", "values": {"sites": {"Sn": {"isomer_shift_mm_per_s": 1.69, "quadrupole_splitting_mm_per_s": 0.65, "Vzz_1e21_V_per_m2": -7.73, "asymmetry": 0.32, "Vzz_axis": "along a"}}}, "structure": {"cell": {"a": 4.359, "b": 11.959, "c": 4.411}, "sites": [["Sc", "4c", 0, 0.1099, 0.25], ["Ru", "4c", 0, 0.7547, 0.25], ["Sn", "4c", 0, 0.3851, 0.25]], "relaxed_in": "r²SCAN", "starting_structure": "a calculated one from the Alexandria database"}, "ground_state": {"method": "r²SCAN", "program": "dft", "energy_above_hull_meV_per_atom": 92, "magnetic_order": "none"}, "notes_on_the_results": {"notes": ["By Löwdin's projections, Sn's valence shell holds 1.40 s and 2.98 p electrons, of which the p orbital along the axis of Vzz holds 1.07 electrons, and the two across it 0.96 each on average. These counts move charge from anions to cations, so they compare only between sites with like neighbours, and to about 0.03 electron. In our tests an imbalance of under 0.2 electron followed the gradient poorly. In a few test crystals an s electron was worth about +3.6 mm/s of shift, and a p electron −0.4.", "The remaining notes are on the crystal's structure and ground state.", "The crystal lies 92 meV per atom above another structure of this formula, one from OQMD in space group I4/mmm."]}, "run_times": {"this_property": ["r²SCAN single point with electric field gradients (6 atoms, 3,528 k-points): 15 s on 16 vCPUs (AMD EPYC).", "r²SCAN single point with electric field gradients (6 atoms, 1,600 k-points): 48 s on 4 vCPUs (Intel Xeon).", "r²SCAN single point (6 atoms, 864 k-points): 23 s on 4 vCPUs (Intel Xeon).", "Together these used 8.7 vCPU-minutes."]}}